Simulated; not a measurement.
{"formula": "Ba2Sr2Zn3Si5", "space_group": "P-6m2", "property": "plasma frequency and Fermi velocity", "method": {"name": "r²SCAN", "program": "The DFT code and BoltzTraP2 26.3.1", "known_error": "In our tests on 28 metals, its plasma frequencies missed the measured ones by 13% in the median and were mostly too high, most of all in the magnets Fe and FeSn, at 1.7 and 2.6 times the measured."}, "notes": ["BoltzTraP2 interpolated the bands from 7425 irreducible k-points. The sums over the Fermi surface are at 300 K, without spin–orbit coupling. The plasma frequency is Drude's, unscreened. All electrons are taken to have one mean free path λ, which isn't calculated. Correlations that make electrons heavier are left out."], "caution": "Some of these results are doubtful; see the notes after them.", "values": {"plasma_frequency_eV": 3.18, "rms_fermi_velocity_1e5_m_per_s": 6.04, "resistivity_times_mean_free_path_1e-16_ohm_m2": 32.0, "lowest_plasma_frequency_eV": 0.12, "highest_plasma_frequency_eV": 3.9, "resistivity_times_mean_free_path_along_best_axis_1e-16_ohm_m2": 21.3, "resistivity_times_mean_free_path_along_worst_axis_1e-16_ohm_m2": null}, "structure": {"cell": {"a": 4.262, "c": 19.075}, "sites": [["Ba", "2g", 0, 0, 0.3691], ["Sr", "2g", 0, 0, 0.1194], ["Zn", "1c", "1/3", "2/3", 0], ["Zn", "2i", "2/3", "1/3", 0.2385], ["Si", "1d", "1/3", "2/3", 0.5], ["Si", "1e", "2/3", "1/3", 0], ["Si", "1f", "2/3", "1/3", 0.5], ["Si", "2h", "1/3", "2/3", 0.237]], "relaxed_in": "r²SCAN", "starting_structure": "a calculated one, made by putting other elements into a structure from the Materials Project or the Crystallography Open Database and relaxing it with the learned potential PET-OMat"}, "ground_state": {"method": "r²SCAN", "program": "dft", "energy_above_hull_meV_per_atom": 34, "magnetic_order": "none"}, "notes_on_the_results": {"notes": ["The plasma frequency is 3.90 eV in the ab plane and 0.12 along c, with a root mean square of 3.18. On their own k-mesh, these sums have 0.27 states per eV and atom at the Fermi level.", "The resistivity times λ is 21.3 × 10⁻¹⁶ Ω m² in the ab plane and 11000 along c, with a harmonic mean of 32.0. A product of over 999 isn't given as a value, since it is only rough, and the k-mesh's noise can make it far too low.", "A plasma frequency under 0.2 eV may be mostly the k-mesh's noise."]}, "run_times": {"this_property": ["r²SCAN single point with band energies (12 atoms, 162 k-points, bands at 32 k-points): 28 s on 4 vCPUs (AMD EPYC).", "r²SCAN single point with band energies, 16 runs (12 atoms, 162 k-points): from 15 s (bands at 156 k-points) to 83 s (bands at 1,857 k-points) on 16 vCPUs (AMD EPYC), summing to 12 min.", "BoltzTraP2, band interpolation and Boltzmann transport, 6 runs (12 atoms, 9 bands): from 5 s (32 irreducible k-points) to 99 s (2,728 irreducible k-points) on 4 vCPUs (AMD EPYC), summing to 2.2 min.", "BoltzTraP2, band interpolation and Boltzmann transport (12 atoms, 9 bands, 7,425 irreducible k-points): 5.6 min on 32 vCPUs (AMD EPYC).", "Together these used 6.3 vCPU-hours."]}}